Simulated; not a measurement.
{"formula": "CrBr3", "space_group": "R-3", "property": "relaxed structure and ground state", "method": {"name": "HSEsol", "program": "dft", "in_general": "The crystal is relaxed with density functional theory in a plane-wave PAW code, using HSEsol, a hybrid of PBEsol with a quarter of exact exchange at short range, with spin. DFT starts from a learned potential's guess (PET-MAD or PET-OMat) where that lies near the starting structure, and from the starting structure too where the guess goes far. A few collinear magnetic orders are tried wherever a moment survives, and the relaxation keeps the starting symmetry unless such an order lowers it. All this is at 0 K, for perfectly ordered crystals, without zero-point energy, spin–orbit coupling, a Hubbard U or long-range dispersion forces. Here r²SCAN relaxes each crystal first and searches its magnetic orders. HSEsol then relaxes it again on a coarser k-mesh, and its energy is corrected to the usual mesh by the change that r²SCAN shows between the two. In HSE06, where we tested it, that leaves an error of about 2 meV per atom in an insulator, and up to 20 in a metal. Where both functionals give a crystal no moments and a gap of over 0.15 eV, and r²SCAN shows that the coarser mesh displaces its structure, that is corrected in the same way.", "caveats": ["HSEsol keeps HSE06's screening length, which HSE06's authors chose partly by its agreement with 13 solids' measured band gaps, and this crystal may have been among them.", "It is sometimes given in P3, a subgroup of this structure's R-3."]}, "structure": {"cell": {"a": 6.3, "c": 19.277}, "sites": [["Cr", "6c", 0, 0, 0.1666], ["Br", "18f", -0.0216, 0.312, 0.0931]], "relaxed_in": "HSEsol", "starting_structure": "a measured one from the Crystallography Open Database", "before_relaxation": {"space_group": "R-3", "cell": {"a": 6.26, "c": 18.2}, "sites": [["Cr", "6c", 0, 0, 0.1667], ["Br", "18f", 0, 0.3333, 0.0887]]}}, "values": {"volume_Å3_per_atom": 27.61, "density_g_per_cm3": 4.39, "formation_energy_eV_per_atom": -1.106, "band_gap_eV": 3.1, "least_direct_gap_eV": 3.2, "magnetic_order": "ferromagnetic", "net_spin_moment_μB_per_formula_unit": 3.0, "largest_atomic_spin_moment_μB": 2.89}, "measured": ["Measured at an unlisted temperature: a = 6.260 Å and c = 18.200 Å (Kongelige Norske Videnskapers Selskab, Forhandlinger 5, 42, 1932; COD 1010151). Cells that old were often given in kX units, and so may be 0.2% too short. The relaxed volume is 7.3% larger. In the measured cell, the relaxed fractional coordinates put every atom within 0.16 Å of its measured place."], "notes_on_the_results": {"notes": ["Relaxed CrBr₃: space group R-3, 8 atoms in the primitive cell, 27.61 Å³ per atom, 4.39 g/cm³", "Neighbours: Cr has 6 Br at 2.48 Å [CrBr₆ octahedron, angles 86 to 93°]. Br has 2 Cr at 2.48 Å (94° apart). The shortest Cr–Cr distance is 3.64 Å.", "The strongest bonds, judged by their lengths, form layers, and the shortest contact between those is Br–Br at 4.13 Å.", "DFT ends in this structure both from the starting structure and from a learned potential's guess. Those two relaxations were in r²SCAN, from whose result HSEsol went on.", "Formation energy: −1.106 eV per atom, from antiferromagnetic bcc Cr (space group Im-3m) and solid Br₂ (space group Cmce).", "Magnetism: undecided, since HSEsol can't rank its best parallel and opposed orders. The results here are for the one that is ferromagnetic, with a net moment of 3.00 μB per formula unit (μ₀M = 0.317 T). The moments within atomic spheres, whose radii are about 0.4 of each atom's shortest bond and so grow with it, are Cr 2.89, Br −0.05 μB. r²SCAN searched the magnetic orders from ten collinear starts, and its best with opposed spins was then relaxed in HSEsol too. In HSEsol that lies 0.3 meV per Cr above parallel spins, which is too little to rank them. In r²SCAN itself, the best order with opposed spins lies 0.7 meV per Cr above parallel spins.", "r²SCAN had relaxed the crystal to 28.21 Å³ per atom.", "Band gap (HSEsol): 3.10 eV, indirect, from Γ to a point near k = (0.19, 0.31, 1.04). Both edges belong to the majority spin. The least direct gap within one spin is 3.20 eV, at a point near k = (0.29, 0.19, 1.07). On this structure r²SCAN's gap is 2.15 eV, from the zone-boundary point k = (0.5, 0, 0.5) to a point near k = (0.19, 0.31, 1.04), and its least direct gap within one spin is 2.20 eV. Here k is in the reciprocal axes of the conventional cell."]}, "run_times": {"this_calculation": ["r²SCAN single point, 15 runs: from 4 s (8 atoms, 25 k-points, light settings) to 12 s (8 atoms, 196 k-points, spin-polarised) on 4 vCPUs (AMD EPYC), summing to 1.8 min.", "r²SCAN single point, 2 runs (spin-polarised): 6 s (32 atoms, 8 k-points, light settings) and 8 s (16 atoms, 98 k-points) on 16 vCPUs.", "r²SCAN relaxation, 4 runs (spin-polarised): from 4 s (8 atoms, 50 k-points, 7 steps) to 9 s (16 atoms, 98 k-points, 2 steps) on 16 vCPUs, summing to 22 s.", "r²SCAN relaxation (8 atoms, 50 k-points, spin-polarised, 5 steps): 11 s on 4 vCPUs (AMD EPYC).", "HSEsol single point, 4 runs (spin-polarised): from 36 s (8 atoms, 32 k-points) to 1.9 min (16 atoms, 16 k-points) on 16 vCPUs (AMD EPYC), summing to 4.4 min.", "PBEsol+U single point, 2 runs (16 k-points, spin-polarised): 4 s (8 atoms) and 5 s (16 atoms) on 4 vCPUs (AMD EPYC).", "HSEsol relaxation, 2 runs (spin-polarised): 3.8 min (8 atoms, 32 k-points, 5 steps) and 7.8 min (16 atoms, 16 k-points, 7 steps) on 16 vCPUs (AMD EPYC).", "r²SCAN single point with band energies, 3 runs (8 atoms, 196 k-points, spin-polarised): from 3 s (bands at 15 k-points) to 32 s (bands at 66 k-points) on 16 vCPUs, summing to 40 s.", "HSEsol single point with band energies (8 atoms, 50 k-points, bands at 3 k-points, spin-polarised): 58 s on 16 vCPUs (AMD EPYC).", "Together these used 5.0 vCPU-hours."]}}